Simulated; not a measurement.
{"formula": "CaBPO5", "space_group": "P3_121", "property": "Seebeck coefficient against doping and temperature", "of": {"carriers": "holes"}, "method": {"name": "Boltzmann equation at a constant relaxation time, on HSE06's bands with spin–orbit coupling, as our own script fitted them to its levels and r²SCAN's", "program": "The DFT code and BoltzTraP2 26.3.1"}, "notes": ["BoltzTraP2 interpolated the bands from 232 k-points that symmetry leaves distinct, and misses further points near the edges by about 1 meV.", "Each mass is that of one parabolic band with as many holes and the same conductivity or Seebeck coefficient.", "While one sign of carrier conducts, the coefficient depends on how the relaxation time changes with energy, and not on its length. The second set of values has scattering in proportion to the density of states, which in doped crystals missed measurements by more, nearly always falling short, and sometimes had the wrong sign.", "The highest power factor is sought among the dopings of 10¹⁷ to 10²¹ per cm³ that give the coefficient the carriers' own sign, and leave the Fermi level within 0.5 eV of the gap.", "Doping only moves the Fermi level in the static crystal's bands, which is crude at 10²¹ per cm³. Phonon drag and polarons are left out, and whether the crystal can be so doped or so heated isn't calculated.", "The remaining notes are on the crystal's structure and ground state.", "The gap in r²SCAN is typically 20 to 30% too narrow, by our tests."], "caution": "Some of these results are doubtful; see the notes after them.", "values": {"net_doping_per_cm3": [1e+18, 1e+19, 1e+20, 1e+21], "seebeck_coefficient_microvolt_per_K": {"300 K": [656, 458, 267, 91], "600 K": [724, 525, 327, 126], "900 K": [747, 548, 350, 144]}, "seebeck_coefficient_with_scattering_by_density_of_states_microvolt_per_K": {"300 K": [591, 394, 214, 115], "600 K": [723, 525, 331, 153], "900 K": [764, 566, 368, 169]}, "seebeck_coefficient_by_axis_microvolt_per_K": {"a": {"300 K": [585, 386, 191, 4], "600 K": [642, 443, 245, 45], "900 K": [672, 473, 274, 74]}, "c": {"300 K": [663, 465, 273, 94], "600 K": [728, 529, 331, 128], "900 K": [749, 551, 352, 146]}}, "conductivity_over_relaxation_time_1e18_per_ohm_m_s": {"300 K": [0.019, 0.19, 1.9, 18], "600 K": [0.018, 0.18, 1.8, 18], "900 K": [0.018, 0.18, 1.8, 17]}, "conductivity_over_relaxation_time_by_axis_1e18_per_ohm_m_s": {"a": {"300 K": [0.0025, 0.025, 0.22, 0.81], "600 K": [0.0013, 0.013, 0.12, 0.62], "900 K": [0.00084, 0.0083, 0.079, 0.5]}, "c": {"300 K": [0.053, 0.53, 5.3, 53], "600 K": [0.053, 0.53, 5.3, 52], "900 K": [0.051, 0.51, 5.1, 50]}}, "fermi_level_below_the_valence_band_top_eV": {"300 K": [-0.13, -0.07, 0.0, 0.1], "600 K": [-0.31, -0.19, -0.07, 0.09], "900 K": [-0.51, -0.33, -0.15, 0.07]}, "conductivity_mass_in_electron_masses": {"300 K": [1.4, 1.4, 1.5, 1.5], "600 K": [1.5, 1.5, 1.5, 1.6], "900 K": [1.6, 1.6, 1.6, 1.7]}, "seebeck_mass_in_electron_masses": {"300 K": [3.5, 3.5, 3.6, 3.2], "600 K": [3.0, 3.0, 2.9, 2.4], "900 K": [2.4, 2.4, 2.3, 1.9]}, "highest_power_factor_over_relaxation_time_1e10_W_per_m_K2_s": {"300 K": 20, "600 K": 32, "900 K": 38}, "doping_at_that_power_factor_per_cm3": {"300 K": 5e+20, "600 K": 6e+20, "900 K": 6e+20}, "seebeck_coefficient_at_that_power_factor_microvolt_per_K": {"300 K": 150, "600 K": 178, "900 K": 187}, "gap_of_these_bands_eV": 7.38}, "structure": {"cell": {"a": 6.623, "c": 6.723}, "sites": [["Ca", "3a", 0.3982, 0, "1/3"], ["B", "3a", 0.8977, 0, "1/3"], ["P", "3b", 0.4186, 0, "5/6"], ["O", "3b", 0.9521, 0, "5/6"], ["O", "6c", 0.1368, 0.6033, 0.3193], ["O", "6c", 0.158, 0.3502, 0.0403]], "relaxed_in": "r²SCAN", "starting_structure": "a calculated one from the Materials Project"}, "ground_state": {"method": "r²SCAN", "program": "dft", "energy_above_hull_meV_per_atom": 0, "magnetic_order": "none"}, "notes_on_the_results": {"notes": ["The bands are r²SCAN's, corrected by a fit to HSE06's own levels at 36 k-points. Near the edges the fit misses a point that is left out of it by about 2 meV, on average.", "The bands have a gap of 7.38 eV, against a gap of 6.22 eV in r²SCAN with spin–orbit coupling.", "Within 0.3 eV of their top, the valence bands have maxima at Γ (one valley).", "The values without an axis are for grains of all orientations side by side. It can conduct under 5% as well in the plane of a and b as it does at best, so the coefficient there is of little use."], "on_the_method": {"known_error": "In our only tests with gaps over 1 eV in r²SCAN, on three oxides and TiCoSb, whose gaps reach 2.2 eV, it fell short of all 14 measured coefficients, typically by a third."}}, "run_times": {"this_property": ["r²SCAN+SOC single point with band energies, 7 runs (24 atoms, 48 k-points): from 20 s (bands at 4 k-points) to 84 s (bands at 91 k-points) on 16 vCPUs (AMD EPYC), summing to 5.8 min.", "Gaussian-process model of a hybrid's correction to the bands, 3 runs: 1 to 2 s each on 4 vCPUs (AMD EPYC), summing to 5 s.", "HSE06+SOC single point with band energies, 2 runs (24 atoms, 18 k-points, light settings): 5.5 min (bands at 12 k-points) and 12 min (bands at 18 k-points) on 16 vCPUs (AMD EPYC).", "BoltzTraP2, band interpolation and Boltzmann transport (24 atoms, 14 bands, 232 irreducible k-points): 7 s on 4 vCPUs (AMD EPYC).", "BoltzTraP2, band interpolation and search for valleys (24 atoms, 14 bands, 232 irreducible k-points): 3 s on 4 vCPUs (AMD EPYC).", "Together these used 6.3 vCPU-hours."]}}